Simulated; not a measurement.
{"formula": "GaGeTe", "space_group": "R-3m", "property": "point defect", "of": {"defect": "O on Te's site"}, "method": {"name": "HSE06 supercell at one k-point, with the atoms held where r²SCAN+rVV10 left them after a search in PBEsol, and corrected for its size", "program": "VASP 6.6.1, with our DFT code for the band gap and the permittivities, and pydefect 0.10.1 for the correction", "known_error": "This sort of defect wasn't checked systematically, but donors' levels deeper than 0.1 eV were 0.3 eV from measured ones on average, and anion vacancies' 0.5 eV."}, "notes": ["An electron that might trap itself beside it wasn't sought. Only the nearest neighbours are listed, so longer bonds may be left out.", "The remaining notes are on the crystal's structure and ground state.", "Without spin–orbit coupling, a narrow gap in r²SCAN+rVV10 of a compound of Sb, Te, Hg or Tl can be too wide as well as too narrow."], "caution": "Some of these results are doubtful; see the notes after them.", "structure": {"cell": {"a": 4.05, "c": 35.078}, "sites": [["Ga", "6c", 0, 0, 0.2472], ["Ge", "6c", 0, 0, 0.178], ["Te", "6c", 0, 0, 0.3835]], "relaxed_in": "r²SCAN+rVV10", "starting_structure": "a calculated one from the Materials Project"}, "values": {"host_band_gap_eV": 0.9, "stable_charges": [0], "transition_levels": []}, "ground_state": {"method": "r²SCAN+rVV10", "program": "our DFT code", "energy_above_hull_meV_per_atom": 0, "magnetic_order": "none"}, "notes_on_the_results": {"notes": ["Charges from +2 to −2 were calculated, in a supercell of 48 atoms whose images lie 10.7 Å apart. There, at one mean-value k-point, away from Γ, VASP relaxed 16 defect structures with PBEsol, and then, with r²SCAN+rVV10, the best at each charge that the defect held. A relaxation stops, often at its first step in the second functional, once it is predicted to gain under 4 meV more in the first or 8 meV in the second, and that gain is counted. One that runs out of steps may have up to 50 meV left. The size correction (after Kumagai and Oba) uses a static permittivity of 8.3 to 12.7 by axis, from our DFT code's perturbation theory with r²SCAN. That functional gives this crystal a direct gap of only 0.55 eV, so the permittivity is a rough one, from a coarse k-mesh that avoids the points of high symmetry.", "VASP then ran HSE06 on three of the defect's structures and on the perfect cell, with the atoms held. Those are the states that were stable in r²SCAN or might become so, and the hybrid hasn't tested any other charge. The valence-band top is the perfect cell's highest level, moved by r²SCAN's step from its k-point to the true top, and the gap of 0.9 eV is HSE06's by our DFT code. These values leave out spin–orbit coupling, which narrows the ground state's gap by 0.07 eV.", "The defect is neutral at every Fermi level, with no level found in the gap. No positive state was found to be stable in the gap. No negative state was found to be stable in the gap (though the crossing (0/−1) lies only 0.17 eV inside the conduction band).", "Counting from the valence-band top, the study from r²SCAN+rVV10's energies, in the same gap, has no level in the gap.", "At a charge of 0, it has 3 Ga at 1.99 Å, where Te had 3 Ga at 2.66 Å, and lies 1.0 Å off the site."]}, "run_times": {"this_property": ["Our DFT code, r²SCAN single point, 2 runs (6 atoms): 6 s (64 k-points) and 7 s (338 k-points) on 4 vCPUs (AMD EPYC).", "Our DFT code, r²SCAN single point with band energies, 3 runs (6 atoms): from 7 s (98 k-points, bands at 4 k-points) to 13 s (169 k-points, bands at 88 k-points) on 4 vCPUs (AMD EPYC), summing to 29 s.", "Our DFT code, HSE06 single point with band energies (6 atoms, 100 k-points, bands at 2 k-points): 15 min on 16 vCPUs (AMD EPYC).", "Our DFT code, r²SCAN DFPT permittivity and Born charges with their ground state (6 atoms, 64 k-points): 5.6 min on 4 vCPUs (AMD EPYC).", "Our DFT code, r²SCAN DFPT Γ-point phonons with their ground state (6 atoms, 64 k-points): 9.0 min on 4 vCPUs (AMD EPYC).", "pydefect, finite-size charge corrections, 19 runs: 1 to 3 s each on 4 vCPUs, summing to 39 s.", "Its runs, timed or not, include those on the perfect crystal, and the semilocal search for the defect's structures."]}}